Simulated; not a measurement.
{"formula": "SrCaZn2", "space_group": "P4/mmm", "property": "relaxed structure and formation energy", "method": {"name": "r²SCAN", "program": "dft", "known_error": "On alloys and other crystals with few anions or none in our tests, it missed measured formation enthalpies by 0.05 eV per atom and volumes by 1.5% on average. Its competing phases and elements may have used any of our builds. Put on one zero, their energies agreed within 0.13 meV per atom in nine of ten, but about one magnetic run in fifty ended in another state."}, "notes": ["A learned potential took the relaxation's first steps, and DFT finished it. No distortion of lower symmetry was looked for, except any that an order of spins or orbitals brings, so the crystal may be unstable against one.", "The hull is built from a list of measured and predicted phases of these elements, in the same method. Most of those were relaxed by a learned potential and then loosely by DFT, which in a few left the potential's cell as it was.", "The states at the Fermi level are averaged over about 0.1 eV.", "The formation energy is relative to fcc Sr (ferromagnetic in r²SCAN, unlike the real metal; the moments lower that metal by about 8 meV per Sr atom), fcc Ca and hcp Zn."], "structure": {"cell": {"a": 5.354, "c": 3.748}, "sites": [["Sr", "1a", 0, 0, 0], ["Ca", "1c", 0.5, 0.5, 0], ["Zn", "2e", 0, 0.5, 0.5]], "relaxed_in": "r²SCAN", "before_relaxation": {"source": "a calculated one from the Alexandria database", "space_group": "P4/mmm", "cell": {"a": 5.404, "c": 3.751}, "sites": [["Sr", "1a", 0, 0, 0], ["Ca", "1c", 0.5, 0.5, 0], ["Zn", "2e", 0, 0.5, 0.5]]}}, "values": {"formation_energy_eV_per_atom": -0.176, "energy_above_hull_meV_per_atom": 62, "cohesive_energy_eV_per_atom": 1.88, "band_gap_eV": 0.0, "states_at_fermi_level_per_eV_per_atom": 0.6, "unenhanced_sommerfeld_coefficient_mJ_per_K2_per_mol_of_atoms": 1.4, "density_g_per_cm3": 3.99, "volume_Å3_per_atom": 26.86, "magnetic_order": "none", "dimensions_of_bonding": 3, "is_polar": false, "nearest_neighbours_Å": {"Ca–Zn": 3.27, "Sr–Zn": 3.27}, "neighbours": {"Sr": "8 Zn at 3.27 Å, 2 Sr at 3.75 Å and 4 Ca at 3.79 Å", "Ca": "8 Zn at 3.27 Å, 2 Ca at 3.75 Å and 4 Sr at 3.79 Å", "Zn": "4 Sr at 3.27 Å and 4 Ca at 3.27 Å"}, "shortest_distances_of_other_pairs_Å": {"Zn–Zn": 3.75}, "lowest_mixture_of_other_formulas": [{"formula": "CaZn2", "space_group": "Imma", "share_of_atoms": 0.75, "formation_energy_eV_per_atom": -0.318, "structure_is_from": "the Materials Project"}, {"formula": "Sr", "share_of_atoms": 0.25}], "energy_above_that_mixture_meV_per_atom": 62}, "notes_on_the_results": {"notes": ["Another structure of this formula, one from the Materials Project in space group Pmc2_1, lies 42 meV per atom below the crystal. That structure has a formation energy of −0.218 eV per atom and 29.0 Å³ per atom, and is listed with 8 atoms in its primitive cell. On its own mesh of k-points, that structure's gap is zero in r²SCAN.", "No lower state came from starting with parallel or opposed spins."]}, "run_times": {"relaxation_and_ground_state": ["The learned potential PET-MAD, first guess at the structure, which DFT may not use (4 atoms): 18 s on 4 vCPUs (Intel Xeon).", "r²SCAN single point, 12 runs: from 6 s (4 atoms, 384 k-points, light settings) to 16 s (8 atoms, 160 k-points, spin-polarised, light settings) on 4 vCPUs (Intel Xeon), summing to 2.4 min.", "r²SCAN relaxation (4 atoms, 350 k-points, 4 steps): 14 s on 4 vCPUs (Intel Xeon).", "r²SCAN relaxation (4 atoms, 1,944 k-points, 4 steps): 6 s on 16 vCPUs (AMD EPYC).", "r²SCAN single point with band energies (4 atoms, 432 k-points, bands at 213 k-points): 18 s on 4 vCPUs (Intel Xeon).", "Together these used 14 vCPU-minutes."]}}